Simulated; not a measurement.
{"formula": "K2CdGeTe4", "space_group": "I-42m", "property": "orbital make-up of the electronic states", "method": {"name": "r²SCAN+rVV10, with Löwdin's projections of the states", "program": "our DFT code", "known_error": "In our tests on 61 crystals, our DFT code and VASP agreed within 0.05 eV on a centre and 1 point on a share nine times in ten, but another choice of orbitals often changes a share by 10 to 60% of itself, and typically moves a centre by 0.1 eV, or by 0.3 for an early metal's d and 0.7 for a metal's p."}, "notes": ["Our DFT code projects the states on free atoms' orbitals, made orthogonal by Löwdin's method, and our own script averages over energy, so counts and shares are approximate.", "A shell's centre is the mean energy of the middle 80% of its filled states, over all its element's atoms, and its marks are the means around their 10% and 90% points. Its count includes its share of the bonds, so a formally empty shell has one too.", "In our tests against measurement (in arXiv:1505.05245 and arXiv:2007.11150), r²SCAN put the d states of Zn and Cd 1.6 to 3.2 eV too high.", "Energies are from the valence-band top, and states are counted down to −17 eV. A shell may have gaps between its marks, so its centre is a mean and needn't be a level. Weight in a distant band can pull a mark far out, and the centre too.", "The shares of the highest filled and the lowest empty state are means over any states that are degenerate with them. Those within 0.3 eV can differ, since a flatter band nearby can outweigh that state.", "The rest of the states lies in shells that aren't named, such as most elements' outer s, or in no orbital, as between the atoms. Most metals' empty p shells aren't projected on, so their neighbours' counts and shares take in part of that weight.", "These states are calculated without spin–orbit coupling, which would split Te 5p.", "The remaining notes are on the crystal's structure and ground state.", "Without spin–orbit coupling, a narrow gap in r²SCAN+rVV10 of a compound of Sb, Te, Hg or Tl can be too wide as well as too narrow.", "With spin–orbit coupling a gap in r²SCAN+rVV10 is usually too narrow, so it needn't be nearer the real one than the gap without."], "values": {"filled_shells": {"K 3p": {"electrons_per_atom": 6.0, "centre_eV": -13.75, "lower_mark_eV": -13.9, "upper_mark_eV": -13.7}, "Cd 4d": {"electrons_per_atom": 10.0, "centre_eV": -8.1, "lower_mark_eV": -8.3, "upper_mark_eV": -8.0}, "Ge 4s": {"electrons_per_atom": 1.4, "centre_eV": -8.79, "lower_mark_eV": -11.8, "upper_mark_eV": -6.7}, "Ge 4p": {"electrons_per_atom": 2.5, "centre_eV": null, "lower_mark_eV": null, "upper_mark_eV": -1.9}, "Te 5s": {"electrons_per_atom": 1.8, "centre_eV": -10.22, "lower_mark_eV": -11.6, "upper_mark_eV": -6.3}, "Te 5p": {"electrons_per_atom": 4.7, "centre_eV": -1.58, "lower_mark_eV": -4.0, "upper_mark_eV": -0.4}}, "shares_within_0.3_eV_of_the_valence_band_top_percent": {"Te 5p": 95, "Ge 4p": 1, "Cd 4d": 1, "the rest": 3}, "shares_within_0.3_eV_of_the_conduction_band_bottom_percent": {"Te 5p": 57, "Ge 4s": 26, "Ge 4p": 1, "the rest": 16}, "shares_of_the_highest_filled_state_percent": {"Te 5p": 96, "Ge 4p": 1, "Cd 4d": 1, "the rest": 2}, "shares_of_the_lowest_empty_state_percent": {"Te 5p": 55, "Ge 4s": 27, "the rest": 18}}, "structure": {"cell": {"a": 8.519, "c": 7.214}, "sites": [["K", "4c", 0, 0.5, 0], ["Cd", "2a", 0, 0, 0], ["Ge", "2b", 0, 0, 0.5], ["Te", "8i", 0.1709, 0.1709, 0.2759]], "relaxed_in": "r²SCAN+rVV10", "starting_structure": "a calculated one, made by putting other elements into a structure from the Materials Project or the Crystallography Open Database and relaxing it with the learned potential PET-OMat"}, "ground_state": {"method": "r²SCAN+rVV10", "program": "our DFT code", "energy_above_hull_meV_per_atom": 0, "magnetic_order": "none"}, "notes_on_the_results": {"notes": ["Part of Ge 4p lies far down, among the s bands, which pull its lower mark down to −10.5 eV, and can pull its centre too, which comes out at −4.30 eV, so neither is given as a value.", "The highest energy at which K 3p holds most of the states is −13.57 eV, and the next band begins 1.50 eV above that."]}, "run_times": {"this_property": ["Our DFT code, r²SCAN+rVV10 single point with density of states (8 atoms, 6×6×6 k-mesh, 10×10×10 k-mesh for the density of states): 46 s on 16 vCPUs (Intel Xeon)."]}}